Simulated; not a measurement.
{"formula": "NaCu2ZrCl8", "space_group": "P-1", "property": "refractive index and optical absorption", "method": {"name": "r²SCAN+rVV10 by independent particles, moved to HSE06's gap, without excitons, local fields, phonons or spin–orbit coupling", "program": "dft", "known_error": "We have no test on magnets, and in our tests on 54 other crystals with direct gaps over 1.2 eV, it missed the refractive index measured below the gap by 3% on average."}, "notes": ["The onsets share the error of HSE06's gap. In our tests on 44 magnetic insulators of 3d metals, HSE06 missed the measured gap, mostly an edge of absorption, by 0.7 eV on average, and was usually too wide.", "Coordinates of k are in the reciprocal axes of the conventional cell.", "The remaining notes are on the crystal's structure and ground state.", "r²SCAN binds monovalent Cu in halides too weakly against divalent Cu and the metal, by 0.3 to 0.5 eV for each Cu atom in our tests against measurement. So it makes the real CuCl, CuBr and CuI unstable, and halides with less Cu too stable.", "Without a U, the gap in r²SCAN+rVV10 of a compound with moments on an open d shell can be several times too narrow.", "r²SCAN+rVV10 can choose the wrong magnetic order, or give one to a crystal that really has none."], "caution": "Some of these results are doubtful; see the notes after them.", "values": {"refractive_index_at_long_wavelengths": 2.12, "electronic_permittivity": 4.5, "refractive_index_at_589_nm": 1.88, "refractive_index_at_589_nm_by_polarisation": {"at 45° from c": 1.69, "at 35° from b": 1.92, "at 22° from a": 2.0}, "birefringence_at_long_wavelengths": 0.475, "birefringence_at_589_nm": 0.306, "abbe_number": null, "onset_of_direct_absorption_at_1_per_μm_eV": 1.01, "onset_above_band_gap_eV": 0.08, "onset_of_direct_absorption_at_10_per_μm_eV": 1.08, "direct_absorption_at_589_nm_per_μm": 0.38, "efficiency_of_an_ideal_solar_cell_0.5_μm_thick_by_direct_absorption_percent": 20.5}, "structure": {"cell": {"a": 6.154, "b": 6.38, "c": 7.913, "alpha": 108.71, "beta": 89.26, "gamma": 103.22}, "sites": [["Na", "1a", 0, 0, 0], ["Cu", "2i", 0.5352, 0.3481, 0.8222], ["Zr", "1b", 0, 0, 0.5], ["Cl", "2i", 0.1014, 0.7413, 0.2112], ["Cl", "2i", 0.1123, 0.7784, 0.6675], ["Cl", "2i", 0.3856, 0.247, 0.5408], ["Cl", "2i", 0.4354, 0.2699, 0.0705]], "relaxed_in": "r²SCAN+rVV10", "starting_structure": "a calculated one from the Alexandria database"}, "ground_state": {"method": "r²SCAN+rVV10", "program": "dft", "energy_above_hull_meV_per_atom": 26, "magnetic_order": "ferromagnetic", "kind_of_order_is_decided_in_this_method": false}, "notes_on_the_results": {"notes": ["Every transition is moved up by 0.58 eV, which makes the least direct gap 1.01 eV, as in HSE06. The band gap in HSE06 is 0.92 eV, and without phonons nothing is absorbed between the two.", "The transition across r²SCAN+rVV10's least direct gap, at the zone-boundary point k = (0, 0.5, 0), is weak: its Kane energy 2|p|²/m is 0.07 eV, as a mean over polarisations. No transition at that point up to 3.0 eV higher has a mean Kane energy of 1 eV. But absorption is strong just above that gap, so the transition across the least direct gap doesn't describe the edge.", "Some polarisation reaches 1 per μm at 1.01 eV, and at 1.38 eV all of them do, a spread of 0.37 eV. The first polarisation lies nearly perpendicular to the ab plane and the last at 30° from c, 36° apart.", "Up to 8 eV, the mean ε₂, smoothed by 0.1 eV, has peaks of 4.2 at 1.1 eV, 1.7 at 3.8 eV and 3.2 at 5.5 eV.", "Light of 589 nm lies above the direct gap, so the index there is the real part of a complex one, which we haven't tested and which can change fast with the wavelength. The mean index rises by 0.1825 from 656 to 486 nm, for an Abbe number of 4.8, which doesn't count, since the crystal absorbs at or near those wavelengths.", "Sunlight (AM1.5G) offers 51.9 mA/cm² above the band gap of 0.92 eV, of which a film 500 nm thick on a mirror, with no reflection at its front, absorbs 35.5 by direct transitions. With only the radiative loss of a perfect absorber with that gap, a film's efficiency would be 20.5%. That is as uncertain as the absorption near the edge.", "The shift exceeds the gap that it corrects, so the strength of the absorption near the edge is uncertain. Where that absorption is strong, the index is uncertain too, even at long wavelengths. In a magnet one shift for all transitions is crude, and those within an ion's own shell, which colour many such crystals, are missing.", "The remaining notes are on the crystal's structure and ground state.", "The crystal's relaxation moved far from the starting structure.", "The crystal's strongest bonds, judged by their lengths, formed layers before its relaxation, and now form a three-dimensional network.", "The magnetic order is undecided, since the lowest states are too close to rank with confidence.", "The gap depends on the order: in r²SCAN+rVV10 and on the same k-points, another state, with opposed spins and no net moment, has a gap that is 0.10 eV wider."]}, "run_times": {"this_property": ["HSE06 single point with band energies, 2 runs (12 atoms, 32 k-points, bands at 4 k-points, spin-polarised): 31 to 61 s each on 16 vCPUs.", "PBEsol+U single point, 2 runs (12 atoms, 12 k-points, spin-polarised): 10 to 12 s each on 4 vCPUs (Intel Xeon).", "PBEsol+U search for the lowest filling of the orbitals (12 atoms, 12 k-points, spin-polarised, light settings): 86 s on 4 vCPUs (Intel Xeon).", "r²SCAN+rVV10 single point with independent-particle optics (12 atoms, 144 k-points, 72-point k-mesh for the optics, 116 bands, k·p interpolation between the k-points, spin-polarised): 1.8 min on 16 vCPUs (Intel Xeon).", "r²SCAN+rVV10 single point with independent-particle optics (12 atoms, 144 k-points, 1 k-point for the optics, 21 empty bands, spin-polarised): 62 s on 16 vCPUs (Intel Xeon).", "Together these used 77 vCPU-minutes."]}}